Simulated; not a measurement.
{"formula": "NaB6C6N12H30I", "space_group": "R-3", "property": "electric field gradients and quadrupole couplings", "method": {"name": "r²SCAN+rVV10", "program": "dft", "known_error": "In our tests on 74 crystals, 83 quadrupole couplings of various elements lay typically 10% from the measured ones, and within 25% four times in five, though small ones can be far off."}, "notes": ["The gradients are for atoms at rest. Vzz is the tensor's principal value of largest size. A coupling is the size of eQVzz/h, for the isotope's tabulated quadrupole moment Q (Stone, IAEA, INDC(NDS)-0833, 2021). A site's number counts its element's sites in the structure's order.", "Spin–orbit coupling is left out, which can move the gradients at and beside I. In our tests it moved some heavy elements' by next to nothing, and Bi's in Bi₂Se₃ by over half.", "Our tests had no ²H, and no ¹⁴N in a molecule. Where water or a CH₃, NH₃ or NH₄ group turns, a measured coupling is an average, and can be far smaller.", "The remaining notes are on the crystal's structure and ground state.", "In a crystal of molecules, the gap in r²SCAN+rVV10 was typically 35 to 45% narrower than by G₀W₀ in our tests.", "With spin–orbit coupling a gap in r²SCAN+rVV10 is usually too narrow, so it needn't be nearer the real one than the gap without."], "caution": "Some of these results are doubtful; see the notes after them.", "structure": {"cell": {"a": 10.873, "c": 16.322}, "sites": [["Na", "3a", 0, 0, 0], ["B", "18f", 0.0613, 0.2524, 0.2431], ["C", "18f", -0.002, 0.1963, 0.1555], ["N", "18f", 0.0097, 0.2993, 0.6024], ["N", "18f", 0.0436, 0.8486, 0.9094], ["H", "18f", -0.0054, 0.8438, 0.7081], ["H", "18f", 0.0076, 0.2686, 0.6617], ["H", "18f", 0.0136, 0.7514, 0.0679], ["H", "18f", 0.0411, 0.2414, 0.5675], ["H", "18f", 0.0348, 0.5565, 0.9055], ["I", "3b", 0, 0, 0.5]], "relaxed_in": "r²SCAN+rVV10", "starting_structure": "a measured one from the Crystallography Open Database"}, "values": {"sites": {"Na": {"Vzz_1e21_V_per_m2": -0.029, "asymmetry": 0.0, "isotope": "23Na", "quadrupole_coupling_size_MHz": 0.073, "highest_NQR_line_MHz": 0.037}, "B": {"Vzz_1e21_V_per_m2": 1.4, "asymmetry": 0.96, "isotope": "11B", "quadrupole_coupling_size_MHz": 1.37, "highest_NQR_line_MHz": 0.785}, "C": {"Vzz_1e21_V_per_m2": -6.03, "asymmetry": 0.04}, "N1": {"Vzz_1e21_V_per_m2": -2.22, "asymmetry": 0.1, "isotope": "14N", "quadrupole_coupling_size_MHz": 1.1, "highest_NQR_line_MHz": 0.85}, "N2": {"Vzz_1e21_V_per_m2": -7.69, "asymmetry": 0.13, "isotope": "14N", "quadrupole_coupling_size_MHz": 3.8, "highest_NQR_line_MHz": 2.98}, "H1": {"Vzz_1e21_V_per_m2": 1.84, "asymmetry": 0.05, "isotope": "2H", "quadrupole_coupling_size_MHz": 0.127, "highest_NQR_line_MHz": 0.097}, "H2": {"Vzz_1e21_V_per_m2": 3.3, "asymmetry": 0.02, "isotope": "2H", "quadrupole_coupling_size_MHz": 0.228, "highest_NQR_line_MHz": 0.173}, "H3": {"Vzz_1e21_V_per_m2": 3.23, "asymmetry": 0.03, "isotope": "2H", "quadrupole_coupling_size_MHz": 0.223, "highest_NQR_line_MHz": 0.169}, "H4": {"Vzz_1e21_V_per_m2": 3.12, "asymmetry": 0.02, "isotope": "2H", "quadrupole_coupling_size_MHz": 0.216, "highest_NQR_line_MHz": 0.163}, "H5": {"Vzz_1e21_V_per_m2": 1.82, "asymmetry": 0.03, "isotope": "2H", "quadrupole_coupling_size_MHz": 0.126, "highest_NQR_line_MHz": 0.095}, "I": {"Vzz_1e21_V_per_m2": -8.96, "asymmetry": 0.0, "Vzz_axis": "along c", "isotope": "127I", "quadrupole_coupling_size_MHz": 149, "highest_NQR_line_MHz": 44.7}}}, "ground_state": {"method": "r²SCAN+rVV10", "program": "dft", "energy_above_hull_meV_per_atom": 295, "magnetic_order": "none"}, "notes_on_the_results": {"notes": ["By Löwdin's projections, I's p orbital along the axis of Vzz holds 1.93 electrons, and the two across it 1.86 each on average. These counts move charge from anions to cations, so they compare only between sites with like neighbours, and to about 0.03 electron. In our tests an imbalance of under 0.2 electron followed the gradient poorly.", "Where the asymmetry is near 1, Vzz's sign and axis say little.", "The remaining notes are on the crystal's structure and ground state.", "Its volume ends 7% smaller than in the measured structure from which it began. The calculation leaves out thermal and zero-point expansion."]}, "run_times": {"this_property": ["r²SCAN+rVV10 single point with electric field gradients (56 atoms, 81 k-points): 14 s on 16 vCPUs (AMD EPYC).", "r²SCAN+rVV10 single point (56 atoms, 81 k-points): 15 s on 16 vCPUs (AMD EPYC).", "Together these used 7.7 vCPU-minutes."]}}